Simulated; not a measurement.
{"formula": "CeRh2", "space_group": "Fd-3m", "property": "optical response and colour of a metal", "method": {"name": "r²SCAN", "program": "dft", "known_error": "In our tests on 21 metals, its reflectance near 633 nm missed the measured one by 4 percentage points in the median, but by 19 to 28 in copper, TiN and AuAl₂, and in an earlier test by 38 in VN."}, "notes": ["The spectrum is that of independent particles, without local fields or spin–orbit coupling. The free electrons' damping isn't calculated, but taken as 0.1 eV. The transitions between bands are smeared by 0.1 eV, and their lifetimes, which would smooth peaks and dips, are left out.", "A reflectance is a flat surface's at normal incidence, and the colour is that of its mirror reflection in daylight. They and ε are means over polarisations. The film is free-standing and has that mean ε, and the sunlight is AM1.5G. The sphere is far smaller than the wavelength, and a value for a range is a mean over photon energy.", "These are the figures of the magnetic order that is given, and can change much with that order. The plasma energy and colour can be far off if the moments are false. Correlation, which makes the electrons of a narrow f band heavier, is left out, so the real plasma energies are probably lower. r²SCAN misplaces the f levels of Ce, so the transitions from or to them are unreliable.", "The lowest plasmon is taken as the first energy at which ε₁ rises through zero with an ε₂ under 2, or under 5 if that zero is sharp. The strongest peak of energy loss can lie far higher. Over 8 eV ε₁ often grazes zero, so the plasmon can be many eV wide, and another zero could have counted. Its energy hasn't been tested against measurement.", "The remaining notes are on the crystal's structure and ground state.", "A real form can lie above another if it is made at high pressure or temperature. DFT can also misrank two forms, as r²SCAN puts rutile above anatase, and hcp Co above bcc.", "r²SCAN leaves the 4f electron of trivalent Ce at the Fermi level, which can make an insulator a metal. A partly filled 4f shell has several states in r²SCAN, and a calculation can end in one that is up to 0.1 eV per atom above the lowest.", "r²SCAN can give a metal moments that are too large, or that the real one lacks, and can choose the wrong order."], "caution": "The crystal's structure or ground state is in some doubt; see the notes after the results.", "structure": {"origin_choice": 2, "cell": {"a": 7.559}, "sites": [["Ce", "8a", 0.125, 0.125, 0.125], ["Rh", "16d", 0.5, 0.5, 0.5]], "relaxed_in": "r²SCAN", "starting_structure": "a calculated one from the Materials Project"}, "values": {"unscreened_plasma_energy_of_free_electrons_eV": 2.88, "lowest_plasmon_eV": 10.19, "interband_onset_eV": null, "reflectance_percent": {"450 nm": 58, "550 nm": 61, "633 nm": 64, "650 nm": 64}, "permittivity_at_633_nm": {"ε1": -6.4, "ε2": 29}, "interband_ε2": {"0.5 eV": 74, "0.75 eV": 70, "1 eV": 53, "1.25 eV": 68, "1.5 eV": 52, "2 eV": 29, "3 eV": 19, "5 eV": 9.3}, "plasmonic_quality_−ε1/ε2_at_633_nm": 0.22, "colour_CIELAB": {"L*": 83, "a*": 0, "b*": 3, "C*": 3}, "sunlight_absorbed_by_an_opaque_piece_percent": 35, "daylight_through_a_10_nm_film_percent": 16, "absorption_of_a_small_sphere_in_water_um2_per_um3": {"400 to 700 nm": 12, "700 to 1350 nm": 2.7}, "mean_interband_ε2_from_800_to_2500_nm": 63}, "ground_state": {"method": "r²SCAN", "program": "dft", "energy_above_hull_meV_per_atom": 19, "magnetic_order": "ferromagnetic"}, "notes_on_the_results": {"notes": ["The mean ε₁ first rises through zero at 0.37 eV, but with an ε₂ of 96 that is too damped to count as a plasmon. The lowest zero that is sharp, or has little loss, is the plasmon at 10.19 eV.", "Up to 8 eV, the mean ε₂ of the transitions between bands has a local peak of 68 at 1.2 eV. It is already over 1 at 0.3 eV, the lowest energy that is looked at, so no onset is given. A clear window, in which it stays under 1 just above the plasmon, is looked for only where the plasmon lies under 5 eV.", "The absorption of a small sphere of it in water has no strong, clear peak between 0.5 and 5 eV, but rises to 49 μm² per μm³ by 5 eV. The sphere's plasmon needs ε₁ near −3.5 and a small ε₂.", "The remaining notes are on the crystal's structure and ground state.", "The crystal lies 19 meV per atom above another structure of this formula, one from our own calculations in space group I4/mmm."]}, "run_times": {"this_property": ["r²SCAN single point with independent-particle optics (6 atoms, 1,024 k-points, 77 empty bands, spin-polarised): 5.5 min on 4 vCPUs (AMD EPYC)."]}}